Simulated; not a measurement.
{"formula": "Ce2NCl3", "space_group": "Ibam", "property": "Bader charges", "method": {"name": "r²SCAN+U (U = 1 eV on Ce), with Bader's analysis of the density", "program": "our DFT code", "known_error": "In our tests on over 100 crystals, our DFT code's and VASP's mean charges of an element differed by 0.01 e in the median, and by about 0.3 e at most, in perchlorates, where our DFT code's match a calculation with all the electrons."}, "notes": ["A Bader charge is not an oxidation state: in a salt it's usually smaller, and in an alloy it also counts how the atoms share the space.", "Our own script averages the atoms' charges, and gives any maximum of the density on a bond between two like atoms of a non-metal or metalloid to those atoms.", "The remaining notes are on the crystal's structure and ground state.", "In our tests on UO₂, CeO₂ and CeF₃, the gap in r²SCAN+U was about 1 to 3 eV too narrow (against the measured gaps in Chen and Kaltsoyannis, J. Phys. Chem. C 126, 11426, 2022; Lukens et al., Chemical Science, 2023; and Itoh et al., Journal of Luminescence, 2009).", "r²SCAN+U can choose the wrong magnetic order, or give one to a crystal that really has none."], "caution": "The crystal's structure or ground state is in some doubt; see the notes after the results.", "structure": {"cell": {"a": 6.892, "b": 13.721, "c": 6.112}, "sites": [["Ce", "8j", 0.1756, 0.0935, 0], ["N", "4a", 0, 0, 0.25], ["Cl", "4b", 0.5, 0, 0.25], ["Cl", "8j", 0.1851, 0.8021, 0]], "relaxed_in": "r²SCAN+U (U = 1 eV on Ce)", "starting_structure": "a measured one from the Crystallography Open Database"}, "values": {"mean_charges_e": {"Ce": 1.99, "N": -1.64, "Cl": -0.78}, "mean_basin_volumes_Å3": {"Ce": 20.4, "N": 14.9, "Cl": 29.6}}, "ground_state": {"method": "r²SCAN+U", "program": "our DFT code", "energy_above_hull_meV_per_atom": 0, "magnetic_order": "antiferromagnetic", "kind_of_order_is_decided_in_this_method": false}, "notes_on_the_results": {"notes": ["The remaining notes are on the crystal's structure and ground state.", "The magnetic order is undecided, since the lowest states are too close to rank with confidence.", "The gap depends on the order: in r²SCAN+U and on the same k-points, another state, with a net moment of 1.0 μB per formula unit, has a gap that is 0.13 eV narrower."]}, "run_times": {"this_property": ["Our DFT code, r²SCAN+U single point with Bader charges (12 atoms, 128 k-points, spin-polarised): 2.7 min on 4 vCPUs (AMD EPYC)."]}}